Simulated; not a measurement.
{"formula": "AuAsTe2", "space_group": "P2", "property": "orbital make-up of the electronic states", "method": {"name": "r²SCAN+rVV10, with Löwdin's projections of the states", "program": "our DFT code", "known_error": "In our tests on 61 crystals, our DFT code and VASP agreed within 0.05 eV on a centre and 1 point on a share nine times in ten, but another choice of orbitals often changes a share by 10 to 60% of itself, and typically moves a centre by 0.1 eV, or by 0.3 for an early metal's d and 0.7 for a metal's p."}, "notes": ["Our DFT code projects the states on free atoms' orbitals, made orthogonal by Löwdin's method, and our own script averages over energy, so counts and shares are approximate.", "A shell's centre is the mean energy of the middle 80% of its filled states, over all its element's atoms, and its marks are the means around their 10% and 90% points. Its count includes its share of the bonds, so a formally empty shell has one too.", "Energies are from the valence-band top, and states are counted down to −12 eV, or −17 for As 4s, As 4p, Te 5s and Te 5p. A shell may have gaps between its marks, so its centre is a mean and needn't be a level. Weight in a distant band can pull a mark far out, and the centre too.", "The shares of the highest filled and the lowest empty state are means over any states that are degenerate with them. Those within 0.3 eV can differ, since a flatter band nearby can outweigh that state.", "The rest of the states lies in shells that aren't named, such as most elements' outer s, or in no orbital, as between the atoms. Most metals' empty p shells aren't projected on, so their neighbours' counts and shares take in part of that weight.", "These states are calculated without spin–orbit coupling, which would split Au 5d and Te 5p.", "The remaining notes are on the crystal's structure and ground state.", "Without spin–orbit coupling, a narrow gap in r²SCAN+rVV10 of a compound of Sb, Te, Hg or Tl can be too wide as well as too narrow."], "values": {"filled_shells": {"Au 5d": {"electrons_per_atom": 9.7, "centre_eV": -3.68, "lower_mark_eV": -5.0, "upper_mark_eV": -2.5}, "As 4s": {"electrons_per_atom": 1.9, "centre_eV": -10.84, "lower_mark_eV": -13.8, "upper_mark_eV": -3.2}, "As 4p": {"electrons_per_atom": 3.0, "centre_eV": -4.18, "lower_mark_eV": -9.3, "upper_mark_eV": -1.9}, "Te 5s": {"electrons_per_atom": 1.8, "centre_eV": -11.46, "lower_mark_eV": -13.5, "upper_mark_eV": -6.8}, "Te 5p": {"electrons_per_atom": 4.2, "centre_eV": -3.03, "lower_mark_eV": -6.3, "upper_mark_eV": -0.9}}, "shares_within_0.3_eV_of_the_valence_band_top_percent": {"Te 5p": 70, "As 4s": 11, "Au 5d": 8, "As 4p": 7, "Te 5s": 1, "the rest": 3}, "shares_within_0.3_eV_of_the_conduction_band_bottom_percent": {"As 4p": 42, "Te 5p": 32, "Te 5s": 6, "Au 5d": 3, "As 4s": 1, "the rest": 16}, "shares_of_the_highest_filled_state_percent": {"Te 5p": 72, "As 4s": 12, "Au 5d": 9, "As 4p": 5, "Te 5s": 1, "the rest": 1}, "shares_of_the_lowest_empty_state_percent": {"As 4p": 45, "Te 5p": 27, "Te 5s": 10, "Au 5d": 4, "As 4s": 2, "the rest": 12}}, "structure": {"cell": {"a": 7.119, "b": 4.428, "c": 7.707, "beta": 97.41}, "sites": [["Au", "2e", 0.2164, 0, 0.5049], ["As", "1a", 0, 0.8527, 0], ["As", "1c", 0.5, 0.1253, 0], ["Te", "2e", 0.1893, 0.2677, 0.2075], ["Te", "2e", 0.3081, 0.7173, 0.7943]], "relaxed_in": "r²SCAN+rVV10", "starting_structure": "a calculated one from the Alexandria database"}, "ground_state": {"method": "r²SCAN+rVV10", "program": "our DFT code", "energy_above_hull_meV_per_atom": 123, "magnetic_order": "none"}, "run_times": {"this_property": ["Our DFT code, r²SCAN+rVV10 single point with density of states (8 atoms, 112 k-points, 832-point k-mesh for the density of states): 38 s on 16 vCPUs (AMD EPYC)."]}}